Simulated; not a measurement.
{"material": "amorphous Si₇₀Al₂₂Ba₈ oxynitride with 44% N", "family": "silicate glasses and oxynitrides", "design": {"base": "Si", "second": "Ba", "second_percent": 8, "third": "Al", "third_percent": 22, "fourth": null, "fourth_percent": 0, "nitrogen": 44}, "nominal_atomic_percent": {"Al": 8.86, "Ba": 3.22, "N": 26.28, "O": 33.45, "Si": 28.18}, "method": "One cell of this glass, which learned potentials quenched from the melt and DFT then relaxed. One cell's values scatter about the glass's. Springs kept the hot anions from pairing. So fast a quench leaves more disorder than a real glass has, and the composition may really crystallise or unmix. VASP then calculated the cells in r²SCAN+rVV10 at one k-point, without spin. A cell counts as relaxed if no force is over 0.15 eV/Å. A learned potential proposes how the ions follow a strain or a field, and directions in which it slides are pinned. That can leave one cell's modulus a fifth too high. The moduli are Voigt's averages, an upper bound. Neighbours are counted within 1.32 times the cation's usual distance to its three nearest anions, and their means are over the cations. The mean bond length averages each kind of bond's median. The formation energy is from the elements' crystals and molecules, whose runs had their own cutoff and k-meshes, with no correction. The electrons' responses are plain r²SCAN's. The spectrum is of independent electrons on a finer mesh, with the empty bands raised by HSE06's shift. Tauc's line is fitted where α is 30,000 to 200,000 per cm, and no gap is given where it ends well below the cells' lowest transitions. The index is at 633 nm, from ε∞ in a finite field, with that spectrum's dispersion.", "check_against_measurements": {"summary": "Against measurements on dense films and bulk glasses of oxides and oxynitrides, this method's mean error, and its root-mean-square error in a change, were: density 1% low and 5% (45 cases); Young's modulus 18% low and 21% (29 cases); index 1% high and 3% (34 cases); dielectric constant κ 3% low and 37% (76 cases); Tauc gap 13% low and 23% (31 cases, and 1 with no value). Over amorphous materials of all sorts, they were 1% high and 2% for 50 bond lengths, and 1% high and 13% for 53 coordination numbers. No formation energy or thermal conductivity was compared.", "properties": {"density": {"bar": "met", "least_change_taken_as_resolved": "12%"}, "Young's modulus": {"bar": "missed, with an error in a change of 21% (23% among films), against a bar of 11% and 64% for predicting no change", "least_change_taken_as_resolved": "26%"}, "refractive index": {"bar": "missed, with an error in a change of 4.1% among films, against a bar of 3.5% and 19% for predicting no change", "least_change_taken_as_resolved": "7%"}, "dielectric constant κ": {"bar": "missed, with an error in a change of 37% (45% among films), against a bar of 15% and 90% for predicting no change", "least_change_taken_as_resolved": "45%"}, "Tauc gap": {"bar": "missed, with an error in a change of 23%, against a bar of 9% and 39% for predicting no change", "least_change_taken_as_resolved": "26%"}, "mean bond length": {"bar": "missed, with an error in a change of 2.7% among films, against a bar of 2% and 22% for predicting no change", "least_change_taken_as_resolved": "4%"}, "mean coordination number": {"bar": "missed, with an error in a change of 13% (15% among films), against a bar of 10% and 69% for predicting no change", "least_change_taken_as_resolved": "17%"}}}, "atoms_in_the_cell": {"Al": 9, "Ba": 4, "N": 27, "O": 35, "Si": 29}, "density_g_per_cm3": 3.256, "youngs_modulus_gpa": 151.089, "mean_coordination": 4.333, "mean_bond_length_angstrom": 1.903, "formation_energy_ev_per_atom": -2.163, "static_dielectric_constant": 8.193, "refractive_index": 1.797, "tauc_gap_ev": 4.936, "bulk_modulus_gpa": 103.205, "shear_modulus_gpa": 60.147, "electronic_dielectric_constant": 3.157, "hse06_gap_between_levels_at_gamma_ev": 4.088, "failures": [], "structure_from_the_learned_potential": {"cubic_cell_side_angstrom": 10.926, "positions_angstrom": {"Al": [[5.726, 7.441, 8.092], [9.225, 6.747, 2.035], [2.447, 1.516, 0.518], [2.983, 5.016, 1.255], [0.39, 8.992, 8.727], [6.734, 9.899, 1.323], [7.096, 5.84, 6.09], [0.32, 3.945, 7.148], [6.15, 3.435, 8.486]], "Ba": [[5.677, 2.427, 2.009], [8.273, 0.015, 7.778], [3.291, 8.628, 1.946], [3.6, 4.776, 5.251]], "N": [[1.33, 7.781, 9.834], [10.397, 0.022, 2.86], [7.76, 6.376, 0.956], [0.02, 3.75, 5.244], [4.823, 5.944, 0.938], [9.509, 4.109, 7.704], [6.705, 6.501, 9.392], [10.419, 0.885, 5.479], [10.279, 5.48, 2.979], [1.729, 7.988, 5.846], [2.423, 0.277, 1.764], [10.333, 7.803, 0.996], [4.173, 9.155, 6.238], [8.363, 4.793, 5.197], [4.188, 7.112, 9.187], [9.853, 6.046, 9.949], [10.465, 7.774, 7.479], [5.949, 0.302, 5.788], [6.183, 8.793, 4.513], [5.536, 6.701, 6.335], [1.424, 1.156, 9.901], [3.12, 3.305, 0.628], [1.381, 5.93, 0.904], [0.611, 3.9, 9.141], [10.307, 9.006, 4.925], [9.41, 1.229, 9.576], [5.057, 4.258, 9.67]], "O": [[8.927, 3.739, 10.465], [7.723, 2.286, 6.254], [6.353, 9.083, 7.674], [6.99, 2.267, 9.536], [3.918, 7.249, 4.18], [8.567, 8.374, 9.971], [2.327, 5.01, 2.984], [0.986, 2.092, 7.318], [6.526, 6.41, 3.332], [8.459, 9.958, 1.103], [6.999, 4.522, 7.312], [4.791, 0.033, 8.326], [5.311, 2.567, 7.207], [4.145, 1.395, 10.437], [1.309, 1.743, 3.78], [8.594, 7.971, 3.157], [6.276, 10.888, 2.821], [3.016, 2.933, 8.689], [9.663, 2.459, 3.273], [1.677, 9.853, 3.858], [8.099, 7.416, 5.648], [2.022, 10.812, 6.27], [5.965, 8.346, 1.606], [10.632, 9.967, 10.359], [3.614, 9.55, 10.254], [5.572, 2.776, 4.55], [8.193, 10.611, 4.562], [5.955, 10.603, 10.852], [1.439, 5.413, 6.975], [10.784, 1.516, 0.903], [10.528, 6.421, 5.456], [8.238, 1.772, 1.146], [2.295, 9.123, 8.153], [10.895, 10.481, 7.795], [1.168, 7.396, 3.26]], "Si": [[2.932, 8.214, 9.448], [8.197, 6.736, 10.246], [10.777, 0.748, 10.347], [0.957, 8.507, 4.394], [9.798, 10.552, 4.41], [9.951, 4.425, 9.369], [1.289, 0.294, 2.94], [3.871, 3.139, 10.051], [9.471, 9.042, 0.264], [8.34, 3.781, 6.591], [5.179, 5.935, 10.105], [6.583, 10.431, 4.364], [6.237, 6.717, 1.653], [10.832, 2.268, 4.452], [4.652, 10.804, 9.947], [9.677, 7.814, 5.961], [6.064, 2.052, 5.886], [0.621, 0.571, 6.731], [4.872, 7.889, 5.262], [7.331, 7.674, 4.029], [9.628, 1.383, 2.031], [0.775, 6.826, 6.704], [5.306, 10.155, 7.007], [1.463, 2.515, 8.929], [8.382, 2.22, 10.391], [0.979, 5.888, 2.564], [9.945, 4.979, 4.567], [0.311, 6.81, 10.816], [2.555, 9.301, 6.55]]}}, "structure_relaxed_by_dft": {"cubic_cell_side_angstrom": 10.908, "positions_angstrom": {"Al": [[5.719, 7.446, 8.071], [9.208, 6.723, 2.038], [2.458, 1.5, 0.544], [2.977, 4.996, 1.279], [0.389, 8.979, 8.718], [6.716, 9.911, 1.308], [7.059, 5.825, 6.063], [0.332, 3.917, 7.133], [6.14, 3.426, 8.458]], "Ba": [[5.803, 2.618, 2.029], [8.269, 0.009, 7.752], [3.261, 8.594, 1.936], [3.577, 4.765, 5.304]], "N": [[1.329, 7.748, 9.816], [10.375, 0.014, 2.854], [7.741, 6.343, 0.963], [0.031, 3.752, 5.23], [4.807, 5.936, 0.942], [9.502, 4.047, 7.693], [6.69, 6.501, 9.38], [10.404, 0.89, 5.472], [10.248, 5.45, 2.968], [1.717, 7.967, 5.844], [2.414, 0.224, 1.749], [10.314, 7.772, 0.993], [4.155, 9.151, 6.203], [8.343, 4.783, 5.191], [4.182, 7.092, 9.16], [9.834, 6.021, 9.932], [10.43, 7.755, 7.481], [5.903, 0.331, 5.748], [6.163, 8.802, 4.485], [5.511, 6.698, 6.317], [1.452, 1.135, 9.885], [3.131, 3.289, 0.655], [1.384, 5.912, 0.92], [0.616, 3.882, 9.146], [10.27, 8.994, 4.936], [9.418, 1.209, 9.561], [5.081, 4.237, 9.684]], "O": [[8.899, 3.722, 10.436], [7.688, 2.283, 6.25], [6.335, 9.088, 7.645], [6.989, 2.238, 9.477], [3.896, 7.229, 4.163], [8.557, 8.352, 9.957], [2.324, 4.989, 3.009], [1.004, 2.102, 7.307], [6.512, 6.401, 3.332], [8.448, 9.947, 1.1], [6.992, 4.535, 7.313], [4.758, 0.052, 8.289], [5.269, 2.6, 7.175], [4.154, 1.384, 10.439], [1.316, 1.732, 3.764], [8.591, 7.949, 3.156], [6.274, 0.013, 2.789], [3.034, 2.936, 8.7], [9.643, 2.448, 3.262], [1.659, 9.827, 3.86], [8.059, 7.402, 5.642], [2.029, 10.813, 6.264], [5.969, 8.344, 1.603], [10.632, 9.936, 10.349], [3.604, 9.536, 10.224], [5.572, 2.833, 4.532], [8.168, 10.612, 4.566], [5.977, 10.55, 10.771], [1.428, 5.401, 6.987], [10.784, 1.519, 0.9], [10.494, 6.409, 5.452], [8.232, 1.761, 1.129], [2.283, 9.101, 8.133], [10.885, 10.474, 7.794], [1.14, 7.368, 3.269]], "Si": [[2.923, 8.192, 9.423], [8.183, 6.712, 10.23], [10.787, 0.735, 10.332], [0.937, 8.483, 4.399], [9.774, 10.54, 4.407], [9.937, 4.402, 9.35], [1.283, 0.276, 2.929], [3.89, 3.119, 10.067], [9.46, 9.02, 0.27], [8.32, 3.775, 6.581], [5.171, 5.921, 10.085], [6.555, 10.443, 4.335], [6.217, 6.712, 1.651], [10.822, 2.268, 4.439], [4.647, 10.785, 9.912], [9.634, 7.8, 5.965], [6.032, 2.07, 5.864], [0.623, 0.581, 6.72], [4.854, 7.883, 5.239], [7.31, 7.683, 4.011], [9.62, 1.369, 2.018], [0.764, 6.814, 6.707], [5.28, 10.157, 6.971], [1.482, 2.506, 8.93], [8.371, 2.195, 10.352], [0.972, 5.858, 2.576], [9.921, 4.964, 4.558], [0.316, 6.776, 10.799], [2.543, 9.292, 6.53]]}}, "run_times": ["melt and quench on the learned potential PET-MAD-S 1.6 (with VASP's single points, to correct its pressure), 6 runs (97 to 104 atoms): 5,340 to 6,027 s each on 4 vCPUs (AMD EPYC).", "r²SCAN+rVV10 relaxation in VASP, 6 runs (97 to 104 atoms): 294 to 1,222 s each on 16 vCPUs (AMD EPYC, Intel Xeon).", "r²SCAN response to a field in VASP, 4 runs (102 to 104 atoms): 667 to 1,796 s each on 16 vCPUs (AMD EPYC, Intel Xeon).", "r²SCAN+rVV10 force constants in VASP, 4 runs (102 to 104 atoms): 438 to 571 s each on 16 vCPUs (AMD EPYC, Intel Xeon).", "r²SCAN+rVV10 elastic constants in VASP, 6 runs (97 to 104 atoms): 753 to 1,281 s each on 16 vCPUs (AMD EPYC, Intel Xeon).", "HSE06 levels in VASP, 4 runs (102 to 104 atoms): 128 to 198 s each on 16 vCPUs (AMD EPYC, Intel Xeon).", "r²SCAN optical spectrum in VASP, 4 runs (102 to 104 atoms): 458 to 888 s each on 16 vCPUs (AMD EPYC, Intel Xeon)."]}